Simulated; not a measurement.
{"formula": "Ba2Mg6CuZn", "space_group": "Fm-3m", "property": "magnetic ground state among collinear orders", "method": {"name": "r²SCAN", "program": "dft", "known_error": "On metals with no moment on V to Ni or in an f shell in our tests, it told rightly whether a magnet has a net moment or is an antiferromagnet in 4 of 7, gave moments to 7 of 18 that have no magnetic order, and made weak magnets' moments several times too large. Its competing phases and elements may have used any of our builds. Put on one zero, their energies agreed within 0.13 meV per atom in nine of ten, but about one magnetic run in fifty ended in another state."}, "notes": ["The moments are spins alone, and a site's is that within a sphere whose radius is about 0.4 of its atom's shortest bond.", "r²SCAN can give a metal moments that are too large, or that the real one lacks, and can choose the wrong order."], "caution": "Some of these results are doubtful; see the notes after them.", "values": {"magnetic_order": "ferromagnetic", "kind_of_order_is_decided_in_this_method": true, "net_moment_μB_per_formula_unit": 1.96, "magnetisation_T": 0.082, "site_moments_μB": {"Ba": 0.2, "Cu": 0.03, "Zn": -0.03}, "spin_polarisation_at_fermi_level_percent": -3, "list_of_orders": [{"order": "parallel spins", "energy_meV_per_magnetic_atom": 0}, {"order": "spins opposed in 1/6 of the Ba–Ba pairs at 5.18 Å", "energy_meV_per_magnetic_atom": 26}, {"order": "no moments", "energy_meV_per_magnetic_atom": 94}]}, "structure": {"cell": {"a": 10.363}, "sites": [["Ba", "8c", 0.25, 0.25, 0.25], ["Mg", "24e", 0.2439, 0, 0], ["Cu", "4a", 0, 0, 0], ["Zn", "4b", 0.5, 0.5, 0.5]], "relaxed_in": "r²SCAN", "starting_structure": "a calculated one from the Alexandria database"}, "ground_state": {"method": "r²SCAN", "program": "dft", "energy_above_hull_meV_per_atom": 92}, "notes_on_the_results": {"notes": ["By their coarse meshes of k-points, the list's energies can be several meV off.", "The polarisation is averaged over about 0.1 eV, and is negative since it favours the minority spin.", "This is the lowest state found from seven collinear starts. The list's distances and energies, per Ba, are from rougher runs with fewer k-points, on the structure relaxed from parallel spins. With the full k-points, and relaxed only where that promised a gain, the best other state lies 27 meV per Ba higher. Most of the moment lies outside the spheres of the atoms that count as magnetic, so these energies aren't couplings between those atoms' spins. The best other state turns over less often than the simplest orders do, as with two layers up and two down, or unevenly, as with one spin in four. None of those simplest orders was found below the state without moments. Against parallel spins, that lies at +79 meV per Ba with the full k-points."]}}